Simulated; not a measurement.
{"formula": "NaAtO3", "space_group": "Pnma", "property": "electric field gradients and quadrupole couplings", "method": {"name": "r²SCAN", "program": "dft", "known_error": "In our tests on 74 crystals, 83 quadrupole couplings of various elements lay typically 10% from the measured ones, and within 25% four times in five, though small ones can be far off."}, "notes": ["The gradients are for atoms at rest. Vzz is the tensor's principal value of largest size. A coupling is the size of eQVzz/h, for the isotope's tabulated quadrupole moment Q (Stone, IAEA, INDC(NDS)-0833, 2021). A site's number counts its element's sites in the structure's order.", "Spin–orbit coupling is left out, which can move the gradients at and beside At. In our tests it moved some heavy elements' by next to nothing, and Bi's in Bi₂Se₃ by over half.", "We haven't compared a gradient at At with measurement, so the known error doesn't cover it.", "The remaining notes are on the crystal's structure and ground state.", "Nearly all the compounds of At from which the hull is built are copies of like elements' compounds, so a missing competing phase is likelier than usual.", "Spin–orbit coupling, left out unless a result names it, is strong in At. In our r²SCAN tests it raised four astatides' formation energies by 0.2 eV per At atom, lowered KAtF₄'s by as much, and narrowed the astatides' gaps by up to 0.9 eV.", "The gap in r²SCAN is typically 20 to 30% too narrow, by our tests.", "With spin–orbit coupling a gap in r²SCAN is usually too narrow, so it needn't be nearer the real one than the gap without."], "caution": "Some of these results are doubtful; see the notes after them.", "structure": {"cell": {"a": 6.336, "b": 7.615, "c": 5.858}, "sites": [["Na", "4a", 0, 0, 0], ["At", "4c", 0.0218, 0.25, 0.4992], ["O", "4c", 0.4011, 0.25, 0.6996], ["O", "8d", 0.1577, 0.5699, 0.6411]], "relaxed_in": "r²SCAN", "starting_structure": "a guess, made by putting other elements into another crystal's structure, with its cell estimated from like compounds, by learned potentials and a fit to DFT's volumes"}, "values": {"sites": {"Na": {"Vzz_1e21_V_per_m2": -0.95, "asymmetry": 0.94, "Vzz_axis": "at 28° to its shortest bond (to O)", "isotope": "23Na", "quadrupole_coupling_size_MHz": 2.4, "highest_NQR_line_MHz": 1.36}, "At": {"Vzz_1e21_V_per_m2": -79.8, "asymmetry": 0.18}, "O1": {"Vzz_1e21_V_per_m2": 15.3, "asymmetry": 0.07, "isotope": "17O", "quadrupole_coupling_size_MHz": 9.49, "highest_NQR_line_MHz": 2.84}, "O2": {"Vzz_1e21_V_per_m2": 12.6, "asymmetry": 0.12, "isotope": "17O", "quadrupole_coupling_size_MHz": 7.78, "highest_NQR_line_MHz": 2.33}}}, "ground_state": {"method": "r²SCAN", "program": "dft", "energy_above_hull_meV_per_atom": 0, "magnetic_order": "none"}, "notes_on_the_results": {"notes": ["Where the asymmetry is near 1, Vzz's sign and axis say little."]}, "run_times": {"this_property": ["r²SCAN single point with electric field gradients (20 atoms, 150 k-points): 31 s on 4 vCPUs (Intel Xeon)."]}}